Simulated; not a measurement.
{"formula": "HfRu4Al3", "space_group": "Pmmm", "property": "Bader charges", "method": {"name": "r²SCAN, with Bader's analysis of the density", "program": "our DFT code", "known_error": "In our tests on over 100 crystals, our DFT code's and VASP's mean charges of an element differed by 0.01 e in the median, and by about 0.3 e at most, in perchlorates, where our DFT code's match a calculation with all the electrons."}, "notes": ["Sites are numbered by element in the order of the structure's list, and are given only where an element's atoms differ by 0.05 e or more.", "A Bader charge is not an oxidation state: in a salt it's usually smaller, and in an alloy it also counts how the atoms share the space.", "Our own script averages the atoms' charges, and gives any maximum of the density on a bond between two like atoms of a non-metal or metalloid to those atoms.", "Electrons between the atoms, as in an electride, count as an atom's unless the density has a maximum there.", "The values leave out spin–orbit coupling."], "values": {"mean_charges_e": {"Hf": 1.59, "Ru": -1.84, "Al": 1.93}, "charges_of_unlike_sites_e": {"Ru1": -1.65, "Ru2": -1.99, "Ru3": -1.86, "Al1": 1.98, "Al2": 1.9}, "mean_basin_volumes_Å3": {"Hf": 11.6, "Ru": 21.2, "Al": 5.7}}, "structure": {"cell": {"a": 3.094, "b": 4.296, "c": 8.553}, "sites": [["Hf", "1a", 0, 0, 0], ["Ru", "1f", 0.5, 0.5, 0], ["Ru", "1h", 0.5, 0.5, 0.5], ["Ru", "2s", 0.5, 0, 0.2601], ["Al", "1c", 0, 0, 0.5], ["Al", "2r", 0, 0.5, 0.256]], "relaxed_in": "r²SCAN", "starting_structure": "a calculated one from the Alexandria database"}, "ground_state": {"method": "r²SCAN", "program": "our DFT code", "energy_above_hull_meV_per_atom": 18, "magnetic_order": "none"}, "run_times": {"this_property": ["Our DFT code, r²SCAN single point with Bader charges (8 atoms, 704 k-points): 35 s on 4 vCPUs (AMD EPYC)."]}}